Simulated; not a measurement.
{"title": "First ligand exchange, on amorphous InGaZnO₄ with 6.9 OH per nm²: Ga(NMe₂)₃ monomer binds at O–H and loses NMe₂ as HNMe₂", "sort": "first ligand exchange", "process": "Steps of this sort occur in a precursor's half-cycle of atomic layer deposition. These molecules and this surface are one of many combinations that were calculated for comparison, and need not be a working process.", "equation": "O–H* + Ga(NMe₂)₃ → O–Ga(NMe₂)₂* + HNMe₂", "notation": "A star marks what is bound to the surface. NMe₂ is dimethylamido. Ga(NMe₂)₃ arrives as a monomer. Such compounds can form dimers or chains, and the energies leave out what it takes to part those.", "surface": "amorphous InGaZnO₄ with 6.9 OH per nm²", "molecules": ["Ga(NMe₂)₃, tris(dimethylamido)gallium", "HNMe₂, dimethylamine"], "series": [{"series": "on several surfaces: Ga(NMe₂)₃ monomer binds at X–H and loses NMe₂ as HNMe₂", "what_changes": "the surface", "here": "amorphous InGaZnO₄ with 6.9 OH per nm²"}, {"series": "on amorphous InGaZnO₄ with 6.9 OH per nm²: M(NMe₂)₃ binds at O–H and loses NMe₂ as HNMe₂", "what_changes": "the central atom M", "here": "Ga (monomer)"}, {"series": "on amorphous InGaZnO₄ with 6.9 OH per nm²: GaL₃ binds at O–H and loses L as HL", "what_changes": "the ligand L", "here": "NMe₂ (monomer)"}], "method": {"slab": "The slab was cut from a glass that the learned potential PET-MAD-S 1.6 quenched from the melt, and that r²SCAN+rVV10 relaxed to zero stress. Its lower part is held, and carries three split water molecules. That potential placed the water, and annealed the slab, and r²SCAN+rVV10 then chose among several forms. This is one patch of 1.2 nm² of one glass, whose sites differ from each other and from other patches'. For this record DFT relaxed all but the 49 held atoms of the slab's 105 (Ga₁₂In₁₂Zn₁₂H₁₄O₅₅), in a periodic cell of 10.83 by 10.76 Å at 88° (1.16 nm²) that is 30 Å high. Any DFT that went into making the slab beforehand, as for its lattice constants, was done in our DFT code, another plane-wave PAW code.", "dft": "Plane-wave PAW DFT in VASP 6.6.1, with a cutoff of 500 eV, the Γ point alone, Gaussian smearing of 0.01 eV and a dipole correction. Each gas is one molecule in a box, at the same cutoff. The PAW datasets are VASP's C_GW_new, Ga_d, H_GW, In_d, N_GW_new, O_GW_new and Zn_GW, whose projectors are applied in real space on slabs. Structures were converged on r²SCAN+rVV10's own forces, to 0.03 eV/Å unless a doubt says otherwise, by our optimiser, in which a learned potential only chooses the next point. Each energy is then a single point from a fresh start, with its total moment held at a whole number. Where a closed shell on a slab had orbitals that polarise easily, or a narrow gap, a start with opposed moments was tried too, and a triplet if that won, if the gap was narrow or, in r²SCAN+rVV10, if one atom had filled and empty levels close together. A molecule with a small gap was tried at other total moments. Other methods began from r²SCAN+rVV10's moments, and on a slab kept an open shell's total. The lowest state is given, and that search can miss a lower one. The values in HSE06-D3(BJ), rev-vdW-DF2 and RPBE are such single points on r²SCAN+rVV10's structures, and not those methods' own minima or saddles. RPBE has no dispersion term, so can put a state that dispersion binds, as it does a large adsorbed molecule, far too high. Short launches in RPBE start each run, seed its spins, and print the charges of r²SCAN+rVV10's orbitals, which they then hold still. Their energies and forces, of which VASP can warn, aren't used.", "search": "Paths were searched with the potential PET-MAD (PET-MAD-S 1.6, learned from r²SCAN without spin), with D3(BJ) added. From 32 choices of reacting atoms it relaxed 201 poses with the bonds half made, tried to climb from 32 of them to saddles, and drove the bonds from 20 other starts, and found 36 paths, repeats included. The choices were of these sorts: at an OH bonded to one Ga, with that group's own hydrogen; at an OH bonded to two Zn, with that group's own hydrogen; at an OH bonded to one Ga and one In, with that group's own hydrogen; at an OH bonded to one Ga, with the proton of a neighbour, an OH bonded to one Ga; at an OH bonded to two Zn, with the proton of a neighbour, an OH bonded to one In and one Zn; at an OH bonded to one Ga, with the proton of a neighbour, an OH bonded to two Zn; at an OH bonded to one Ga and one In, with the proton of a neighbour, an OH bonded to one Ga and one In; at an OH bonded to one Ga and one In, with that group's own hydrogen, from a start that also touches an OH bonded to two Zn; and 3 more. A second learned potential made 181 further searches for saddles and relaxed 200 poses of the adsorbed gas. A path, or another reaction altogether, may exist."}, "known_errors": ["This sort of step missed our check against measurements. Against 4 measured apparent activation energies, of silanes with silica's OH and of water with Al–CH₃, with zero-point terms added, r²SCAN+rVV10 was off by 0.27 eV on average (31% of their mean size), and too low in 2. On the same structures the error was 0.26 eV (30%) in HSE06-D3(BJ), 0.28 eV (33%) in rev-vdW-DF2, 0.48 eV (56%) in RPBE. Of 5 differences over 0.3 eV between those cases, r²SCAN+rVV10 had the right sign in 3, and was off by 0.45 eV (55%) on average. One reference was measured in supercritical CO₂, and one is our slope through two measured rates. No barrier of a metal precursor, or on a nitride, was checked. As a rough test of energies, one molecule's ligand exchanges in r²SCAN+rVV10 released this share of a whole cycle's measured heat, which includes the film's condensation: 72% for Al₂O₃. These checks, and any counts of repeated searches, are from calculations in our DFT code, another code. On our DFT code's structures for 81 cases, VASP's barriers and energies differed from that code's by a mean 0.016 eV in r²SCAN+rVV10 (1.4% of their mean size), by 0.009 eV or less in HSE06-D3(BJ) and RPBE (under 1%), and by 0.031 eV in rev-vdW-DF2 (3%). In the 38 quickest of 64 cases that were repeated whole, r²SCAN+rVV10's values differed by a median 0.013 eV (1%). But three of those searches ended with another path or site, and had values up to fourfold, or 1.5 eV, apart.", "In 97 random steps of this kind, searched with one potential, a second search with twice the tries found a path more than 0.1 eV lower, or one with no barrier, in 16, where barriers averaged 0.9 eV. Three slower ones hadn't ended, and neither search can find a mechanism that wasn't among its routes.", "In our DFT code, a finer k-mesh moved barriers and reaction energies by under 0.01 eV on average (under 1%), and by 0.17 eV at most.", "Energies are electronic ones, extrapolated to no smearing, with no zero-point, thermal or entropy terms and no spin–orbit coupling. They hold for this slab and coverage, and the slab's size wasn't varied for this case."], "doubts": ["Some of these results are doubtful; see the notes after them."], "reacting_bonds": {"where_the_product's_search_began": "at an OH bonded to one Ga, with the proton of a neighbour, an OH bonded to one Ga", "bonds_to_form": ["H98–N117", "Ga106–O66"], "bonds_to_break": ["O97–H98"], "bonds_free_to_break_or_stay": ["Ga106–N117"]}, "outcome": "No path for this step was found, so the barrier is unknown. One search ended thus: “The search hadn't ended after 203 DFT calculations.” The product is the lowest that a separate search with the potential found, relaxed by DFT.", "values": [{"quantity": "barrier", "definition": "No path was found.", "eV": null}, {"quantity": "adsorption energy", "definition": "The energy of the adsorbed complex less that of the reactants apart. It's negative where the gas binds. The value includes a change of the surface's own, in which O69–Ga81 parted. Places near the reacting sites were searched, and DFT also began from the lowest pose of a separate search over the whole face.", "eV": {"r²SCAN+rVV10": -2.98, "HSE06-D3(BJ)": -2.79, "rev-vdW-DF2": -2.63, "RPBE": -0.91}, "agreement": "The slab's 3 methods with dispersion agree on the sign, and span 0.35 eV, or 12% of r²SCAN+rVV10's value. RPBE, without dispersion, has the same sign as r²SCAN+rVV10."}, {"quantity": "reaction energy", "definition": "The energy of the products apart less that of the reactants apart. It's negative where the step releases energy.", "eV": {"r²SCAN+rVV10": -2.31, "HSE06-D3(BJ)": -2.14, "rev-vdW-DF2": -1.96, "RPBE": -0.54}, "agreement": "The slab's 3 methods with dispersion agree on the sign, and span 0.35 eV, or 15% of r²SCAN+rVV10's value. RPBE, without dispersion, has the same sign as r²SCAN+rVV10."}], "notes": ["HSE06-D3(BJ)'s exact exchange is on VASP's coarser grid (PRECFOCK = Fast). "], "states": {"about": "All of these are r²SCAN+rVV10's, unless a key names another method. An atom's number is its place in the cell, and a bonded neighbour is any atom within about 1.3 times the sum of the covalent radii, which at a saddle can be a mere contact. Energies count from the surface before the step, with any arriving gas far away. Stiff vibrations are the harmonic ones above 1300 cm⁻¹, of the atoms around the reacting bonds alone. A slab's gap and edges are those of the whole thin slab at its k-points, surface states and underside included, so they aren't the material's own. Where a molecule has no bound empty level, its LUMO is a state of its box. The dipole is the whole cell's, and is positive where its positive end is on top. Bader's charges are from VASP's smooth valence density, in basins that critic2 found, and in tests lay up to 0.23 e from those of our DFT code (about 6% of Si's, and 10% of H's). ", "in_order": [{"state": "the surface before the step", "is": "a minimum", "lengths_Å": {"O97–H98": 0.96}, "stiff_vibrations_per_cm": [3694, 3820], "bonded_neighbours_Å": {"O66": "H102 0.97, Ga81 1.79", "O97": "H98 0.96, Ga83 1.82", "H98": "O97 0.96"}, "bader_charges_e": {"O66": -1.27, "O97": -1.31, "H98": 0.65}, "gap_eV": {"r²SCAN+rVV10": 1.87, "HSE06-D3(BJ)": 3.0}, "band_edges_from_the_vacuum_eV": {"r²SCAN+rVV10": {"highest_filled": -5.87, "lowest_empty": -4.0}, "HSE06-D3(BJ)": {"highest_filled": -6.69, "lowest_empty": -3.68}}, "dipole_e_Å": -0.35}, {"state": "the arriving gas", "is": "a molecule of GaC₆H₁₈N₃", "lengths_Å": {"Ga106–N117": 1.82}, "bonded_neighbours_Å": {"Ga106": "N108 1.82, N126 1.82, N117 1.82", "N117": "C118 1.44, C116 1.44, Ga106 1.82"}, "bader_charges_e": {"Ga106": 1.59, "N117": -1.33}, "homo_lumo_gap_eV": {"r²SCAN+rVV10": 4.27, "HSE06-D3(BJ)": 4.81}}, {"state": "the adsorbed complex", "is": "a minimum off the path, the lowest that was found with the gas whole, which may lie at another site", "energy_eV": -2.98, "lengths_Å": {"Ga106–N117": 2.0, "Ga106–O69": 1.86, "N117–Ga81": 2.0}, "bonded_neighbours_Å": {"O69": "Ga106 1.86, Ga84 1.95, Zn73 1.89", "Ga81": "O66 1.83, O67 1.84, O79 1.87, N117 2.00", "Ga106": "O69 1.86, N126 1.89, N108 1.95, N117 2.00", "N117": "C116 1.48, C118 1.48, Ga81 2.00, Ga106 2.00"}, "bader_charges_e": {"O69": -1.28, "Ga81": 1.85, "Ga106": 1.7, "N117": -1.25, "sum over the atoms from the gas": 0.16}, "gap_eV": {"r²SCAN+rVV10": 1.06, "HSE06-D3(BJ)": 2.0}, "dipole_e_Å": -0.04, "other_bonds_since_the_reactants": "O69–Ga106 and Ga81–N117 formed, and O69–Ga81 parted"}, {"state": "the surface after the step", "is": "a minimum", "lengths_Å": {"Ga106–O66": 1.9}, "stiff_vibrations_per_cm": [3613], "bonded_neighbours_Å": {"O66": "H102 0.97, Ga106 1.90, Ga81 2.05", "O97": "Ga106 1.82, Ga83 1.83", "Ga106": "O97 1.82, O66 1.90, N108 1.89, N126 2.03"}, "bader_charges_e": {"O66": -1.35, "O97": -1.26, "Ga106": 1.75}, "gap_eV": {"r²SCAN+rVV10": 1.77, "HSE06-D3(BJ)": 2.74}, "band_edges_from_the_vacuum_eV": {"r²SCAN+rVV10": {"highest_filled": -5.21, "lowest_empty": -3.43}, "HSE06-D3(BJ)": {"highest_filled": -5.85, "lowest_empty": -3.1}}, "dipole_e_Å": 0.01, "other_bonds_since_the_reactants": "Ga81–N126 and O97–Ga106 formed"}, {"state": "the leaving gas", "is": "a molecule of C₂H₇N", "lengths_Å": {"H98–N117": 1.01}, "bonded_neighbours_Å": {"H98": "N117 1.01", "N117": "H98 1.01, C118 1.45, C116 1.45"}, "bader_charges_e": {"H98": 0.4, "N117": -1.14}, "homo_lumo_gap_eV": {"r²SCAN+rVV10": 5.13, "HSE06-D3(BJ)": 5.61}}]}, "structures": {"about": "Positions in Å of the reacting groups and the atoms that hold them, with the vacuum along +z. The slab is periodic in its plane, so two bonded atoms may be printed a cell apart. The minima and saddles are r²SCAN+rVV10's.", "the surface before the step": "O66 7.03 6.11 17.56; Ga81 8.45 6.39 16.51; Ga83 7.02 9.18 15.58; O97 6.06 9.05 17.12; H98 5.97 9.88 17.59; H102 6.56 6.95 17.68", "the surface after the step": "O66 6.51 5.67 15.98; Ga81 8.40 6.30 16.47; Ga83 6.84 9.02 15.69; O97 5.69 8.47 17.01; H102 6.33 5.75 15.03; Ga106 5.68 6.68 17.37; C107 3.01 6.57 18.33; N108 4.16 5.72 17.96; C109 4.41 4.76 19.03; H110 3.20 7.16 19.24; H111 2.76 7.25 17.52; H112 2.14 5.93 18.51; H113 5.20 4.06 18.74; H114 3.50 4.17 19.21; H115 4.69 5.23 19.98; C125 7.95 7.48 19.11; N126 7.48 6.38 18.26; C127 7.76 5.09 18.91; H128 7.49 7.41 20.11; H129 7.63 8.43 18.67; H130 9.04 7.46 19.22; H131 7.24 5.01 19.87; H132 8.84 5.00 19.11; H133 7.45 4.26 18.27"}, "notes_on_the_results": {"doubts": ["One of the potential's lowest adsorbed complexes reacted as DFT relaxed it, by this step or another, so there may be a way with no barrier, or a deeper well before the saddle."]}, "run_times": ["search for the step's paths with the learned potential PET-MAD and D3(BJ) (133 atoms): 5,644 s on 16 vCPUs (AMD EPYC).", "first guesses at the step's saddles with the learned potential PET-MAD and D3(BJ) (133 atoms): 657 s on 16 vCPUs (AMD EPYC).", "searches for saddles and their ends with a learned potential, and not DFT, 3 runs (133 atoms): 39 to 298 s each on one shared H100.", "turning groups about their bonds, with no energies: 4 s on 4 vCPUs (AMD EPYC).", "relaxations with a learned potential, and not DFT, 2 runs (123 to 133 atoms): 44 to 45 s each on one shared H100.", "checks of the proposed structures with the learned potential PET-MAD and D3(BJ), 2 runs (133 atoms): 58 to 324 s each on 8 vCPUs (AMD EPYC).", "r²SCAN+rVV10 relaxation in VASP, with the learned potential PET-MAD choosing the steps, 10 runs (105 to 133 atoms): 792 to 4,390 s each on 32 vCPUs (AMD EPYC, Intel Xeon).", "r²SCAN+rVV10 single point in VASP, after a rough start in RPBE, 10 runs (105 to 133 atoms): 679 to 1,212 s each on 32 vCPUs (AMD EPYC, Intel Xeon).", "r²SCAN+rVV10 relaxation of a molecule in VASP, with the learned potential PET-MAD choosing the steps, 3 runs (10 to 28 atoms): 95 to 3,617 s each on 8 vCPUs (AMD EPYC, Intel Xeon).", "r²SCAN+rVV10 single point of a molecule in VASP, after a rough start in RPBE, 3 runs (10 to 28 atoms): 100 to 427 s each on 8 vCPUs (AMD EPYC, Intel Xeon).", "r²SCAN+rVV10 search for saddles and their ends in VASP, with the learned potential PET-MAD choosing the steps (133 atoms): 86,709 s on 32 vCPUs (AMD EPYC).", "search for the lowest product with the learned potential PET-MAD and D3(BJ) (133 atoms): 799 s on 16 vCPUs (AMD EPYC).", "relaxations with the learned potential PET-MAD and D3(BJ) (123 atoms): 234 s on 16 vCPUs (Intel Xeon).", "rev-vdW-DF2 single point of a molecule in VASP, after a rough start in RPBE, 2 runs (10 to 28 atoms): 59 to 9,418 s each on 8 vCPUs (AMD EPYC, Intel Xeon).", "RPBE single point of a molecule in VASP, after a rough start in RPBE, 2 runs (10 to 28 atoms): 37 to 3,431 s each on 8 vCPUs (AMD EPYC).", "HSE06-D3(BJ) single point of a molecule in VASP, after a rough start in RPBE, 2 runs (10 to 28 atoms): 42 to 174 s each on 8 vCPUs (AMD EPYC).", "rev-vdW-DF2 single point in VASP, after a rough start in RPBE, 3 runs (105 to 133 atoms): 769 to 1,031 s each on 16 vCPUs (AMD EPYC, Intel Xeon).", "RPBE single point in VASP, after a rough start in RPBE, 3 runs (105 to 133 atoms): 345 to 496 s each on 16 vCPUs (AMD EPYC).", "HSE06-D3(BJ) single point in VASP, after a rough start in RPBE, 3 runs (105 to 133 atoms): 1,238 to 4,023 s each on 32 vCPUs (AMD EPYC, Intel Xeon).", "r²SCAN+rVV10 force constants by finite differences in VASP, 3 runs (105 to 133 atoms): 6,499 to 33,812 s each on 32 vCPUs (AMD EPYC, Intel Xeon).", "r²SCAN+rVV10 force constants by finite differences in VASP, 2 runs (10 to 28 atoms): 1,768 to 9,307 s each on 8 vCPUs (AMD EPYC)."]}